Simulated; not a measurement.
{"formula": "Ba2CaMgAl2F14", "space_group": "C2/c", "property": "electric field gradients and quadrupole couplings", "method": {"name": "r²SCAN", "program": "dft", "known_error": "In our tests on 74 crystals, 83 quadrupole couplings of various elements lay typically 10% from the measured ones, and within 25% four times in five, though small ones can be far off."}, "notes": ["The gradients are for atoms at rest. Vzz is the tensor's principal value of largest size. A coupling is the size of eQVzz/h, for the isotope's tabulated quadrupole moment Q (Stone, IAEA, INDC(NDS)-0833, 2021). A site's number counts its element's sites in the structure's order.", "The remaining notes are on the crystal's structure and ground state.", "The gap of a halide in r²SCAN is typically 25 to 35% too narrow, by our tests."], "caution": "Some of these results are doubtful; see the notes after them.", "values": {"sites": {"Ba": {"Vzz_1e21_V_per_m2": 4.72, "asymmetry": 0.57, "isotope": "137Ba", "quadrupole_coupling_size_MHz": 26.9, "highest_NQR_line_MHz": 14.2}, "Ca": {"Vzz_1e21_V_per_m2": -3.87, "asymmetry": 0.49, "isotope": "43Ca", "quadrupole_coupling_size_MHz": 3.82, "highest_NQR_line_MHz": 0.798}, "Mg": {"Vzz_1e21_V_per_m2": -1.43, "asymmetry": 0.8, "isotope": "25Mg", "quadrupole_coupling_size_MHz": 6.87, "highest_NQR_line_MHz": 1.88}, "Al": {"Vzz_1e21_V_per_m2": -0.85, "asymmetry": 0.42, "Vzz_axis": "towards a neighbouring F", "isotope": "27Al", "quadrupole_coupling_size_MHz": 3.01, "highest_NQR_line_MHz": 0.875}, "F1": {"Vzz_1e21_V_per_m2": 6.42, "asymmetry": 0.54}, "F2": {"Vzz_1e21_V_per_m2": 2.72, "asymmetry": 0.92}, "F3": {"Vzz_1e21_V_per_m2": 6.89, "asymmetry": 0.51}, "F4": {"Vzz_1e21_V_per_m2": 5.59, "asymmetry": 0.24}, "F5": {"Vzz_1e21_V_per_m2": 5.39, "asymmetry": 0.27}, "F6": {"Vzz_1e21_V_per_m2": 5.11, "asymmetry": 0.27}, "F7": {"Vzz_1e21_V_per_m2": 4.42, "asymmetry": 0.36}}}, "structure": {"cell": {"a": 13.57, "b": 5.198, "c": 14.58, "beta": 92.08}, "sites": [["Ba", "8f", 0.192, 0.4618, 0.1179], ["Ca", "4e", 0, 0.938, 0.25], ["Mg", "4a", 0, 0, 0], ["Al", "8f", 0.116, 0.4949, 0.3785], ["F", "8f", 0.0072, 0.4403, 0.6592], ["F", "8f", 0.0663, 0.0522, 0.1192], ["F", "8f", 0.0783, 0.3124, 0.4765], ["F", "8f", 0.1124, 0.2114, 0.9492], ["F", "8f", 0.1271, 0.218, 0.3063], ["F", "8f", 0.1587, 0.3017, 0.7847], ["F", "8f", 0.2406, 0.459, 0.422]], "relaxed_in": "r²SCAN", "starting_structure": "a measured one from the Crystallography Open Database"}, "ground_state": {"method": "r²SCAN", "program": "dft", "energy_above_hull_meV_per_atom": 0, "magnetic_order": "none"}, "notes_on_the_results": {"notes": ["By Löwdin's projections, Al's p orbital along the axis of Vzz holds 0.39 electrons, and the two across it 0.38 each on average. These counts move charge from anions to cations, so they compare only between sites with like neighbours, and to about 0.03 electron. In our tests an imbalance of under 0.2 electron followed the gradient poorly.", "Where the asymmetry is near 1, Vzz's sign and axis say little."]}, "run_times": {"this_property": ["r²SCAN single point with electric field gradients (40 atoms, 80 k-points): 14 s on 16 vCPUs (AMD EPYC).", "r²SCAN single point (40 atoms, 80 k-points): 24 s on 16 vCPUs (AMD EPYC).", "Together these used 10 vCPU-minutes."]}}